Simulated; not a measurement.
{"formula": "Y2RuGa", "space_group": "P4/mmm", "property": "optical response and colour of a metal", "method": {"name": "r²SCAN", "program": "dft", "known_error": "In our tests on 21 metals, its reflectance near 633 nm missed the measured one by 4 percentage points in the median, but by 19 to 28 in copper, TiN and AuAl₂, and in an earlier test by 38 in VN."}, "notes": ["The spectrum is that of independent particles, without local fields or spin–orbit coupling. The free electrons' damping isn't calculated, but taken as 0.1 eV. The transitions between bands are smeared by 0.1 eV, and their lifetimes, which would smooth peaks and dips, are left out.", "A reflectance is a flat surface's at normal incidence, and the colour is that of its mirror reflection in daylight. They and ε are means over polarisations. The film is free-standing and has that mean ε, and the sunlight is AM1.5G. The sphere is far smaller than the wavelength, and a value for a range is a mean over photon energy. The dip is the lowest clear local minimum from 390 to 750 nm, and its place is only rough.", "The lowest plasmon is taken as the first energy at which ε₁ rises through zero with an ε₂ under 2, or under 5 if that zero is sharp. The strongest peak of energy loss can lie far higher. Over 8 eV ε₁ often grazes zero, so the plasmon can be many eV wide, and another zero could have counted. Its energy hasn't been tested against measurement."], "caution": "The crystal's structure or ground state is in some doubt; see the notes after the results.", "structure": {"cell": {"a": 4.882, "c": 3.534}, "sites": [["Y", "2e", 0, 0.5, 0.5], ["Ru", "1a", 0, 0, 0], ["Ga", "1c", 0.5, 0.5, 0]], "relaxed_in": "r²SCAN", "starting_structure": "a calculated one from the Alexandria database"}, "values": {"unscreened_plasma_energy_of_free_electrons_eV": 4.57, "polarisation_of_plasmon_and_onset": "none, as they are those of the mean ε", "lowest_plasmon_eV": 12.07, "interband_onset_eV": null, "reflectance_percent": {"450 nm": 48, "550 nm": 47, "633 nm": 48, "650 nm": 48}, "permittivity_at_633_nm": {"ε1": 2.7, "ε2": 16}, "dip_in_reflectance": {"wavelength_nm": 500, "reflectance_percent": 46}, "interband_ε2": {"0.5 eV": 31, "0.75 eV": 51, "1 eV": 34, "1.25 eV": 19, "1.5 eV": 15, "2 eV": 16, "3 eV": 15, "5 eV": 7.7}, "colour_CIELAB": {"L*": 74, "a*": 1, "b*": -1, "C*": 2}, "sunlight_absorbed_by_an_opaque_piece_percent": 45, "daylight_through_a_10_nm_film_percent": 28, "width_of_hyperbolic_range_eV": 0.0, "absorption_of_a_small_sphere_in_water_um2_per_um3": {"400 to 700 nm": 15, "700 to 1350 nm": 7.0}, "mean_interband_ε2_from_800_to_2500_nm": 31}, "ground_state": {"method": "r²SCAN", "program": "dft", "energy_above_hull_meV_per_atom": 83, "magnetic_order": "none"}, "notes_on_the_results": {"notes": ["The free electrons' plasma energy is 4.57 eV (4.5 across c and 4.6 along c). The mean ε₁ first rises through zero at 1.58 eV, but with an ε₂ of 16 that is too damped to count as a plasmon. The lowest zero that is sharp, or has little loss, is the plasmon at 12.07 eV.", "Up to 8 eV, the mean ε₂ of the transitions between bands has local peaks of 51 at 0.8 eV and 5.8 at 6.6 eV. It is already over 1 at 0.3 eV, the lowest energy that is looked at, so no onset is given. A clear window, in which it stays under 1 just above the plasmon, is looked for only where the plasmon lies under 5 eV.", "The absorption of a small sphere of it in water has no strong, clear peak between 0.5 and 5 eV, but rises to 68 μm² per μm³ by 5 eV. The sphere's plasmon needs ε₁ near −3.5 and a small ε₂.", "From 1.50 eV to 1.79 eV, ε₁ is negative for one polarisation and positive for another, and that is the widest of several such stretches. But to count as hyperbolic it has to be larger in size than ε₂ in both, and no such range is 0.05 eV wide. Within that stretch it comes nearest at 1.53 eV, where ε is −2.1 + 18i across c and 1.7 + 12i along c.", "The remaining notes are on the crystal's structure and ground state.", "Another structure of this formula, one built by analogy with a form of Ho₂RuGa, in space group P4/mmm too but with its atoms arranged differently, lies 42 meV per atom below the crystal."]}, "run_times": {"this_property": ["r²SCAN single point with independent-particle optics (4 atoms, 686 k-points, 67 bands, k·p interpolation between the k-points): 24 s on 4 vCPUs (AMD EPYC)."]}}